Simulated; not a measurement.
{"formula": "Sr2MgTeO6", "space_group": "C2/m", "property": "point defect", "of": {"defect": "F on O's site", "site": ["O", "8j", 0.024, 0.2584, 0.2842]}, "method": {"name": "HSE06 supercell at one k-point, with the atoms held where r²SCAN left them after a search in PBEsol, and corrected for its size", "program": "VASP 6.6.1, with our DFT code for the band gap and the permittivities, and pydefect 0.10.1 for the correction", "known_error": "Twenty donors' levels were 0.13 eV from measured ones on average, but the eight deeper than 0.1 eV were 0.3 off and the worst 1.2."}, "notes": ["Charges from +1 to −1 were calculated, in a supercell of 60 atoms whose images lie 9.7 Å apart. There, at one mean-value k-point, away from Γ, VASP relaxed twelve defect structures with PBEsol, and then, with r²SCAN, the best at each charge that the defect held. A relaxation stops, often at its first step in the second functional, once it is predicted to gain under 4 meV more in the first or 8 meV in the second, and that gain is counted. One that runs out of steps may have up to 50 meV left. The size correction (after Kumagai and Oba) uses a static permittivity of 12.9 to 15.8 by axis. Of two sites it is on the one that is lowest at a charge of +1, by 0.00 eV in PBEsol. Its other charges were started only there, and on another site its levels may differ.", "VASP then ran HSE06 on three of the defect's structures and on the perfect cell, with the atoms held. Those are the states that were stable in r²SCAN or might become so, and the hybrid hasn't tested any other charge. The valence-band top is the perfect cell's highest level, moved by r²SCAN's step from its k-point to the true top, and the gap of 4.6 eV is HSE06's by our DFT code. These values leave out spin–orbit coupling, which hardly changes the ground state's gap.", "Only the nearest neighbours are listed, so longer bonds may be left out.", "The remaining notes are on the crystal's structure and ground state.", "The gap in r²SCAN is typically 20 to 30% too narrow, by our tests."], "caution": "Some of these results are doubtful; see the notes after them.", "values": {"host_band_gap_eV": 4.58, "stable_charges": [1, -1], "further_charges_may_be_stable": true, "transition_levels": [{"charges": "+1/-1", "above_valence_band_eV": 3.52, "below_conduction_band_eV": 1.07}]}, "structure": {"cell": {"a": 9.694, "b": 5.596, "c": 5.63, "beta": 125.43}, "sites": [["Sr", "4i", 0.2499, 0, 0.7481], ["Mg", "2a", 0, 0, 0], ["Te", "2d", 0, 0.5, 0.5], ["O", "4i", 0.2594, 0, 0.2133], ["O", "8j", 0.024, 0.2584, 0.2842]], "relaxed_in": "r²SCAN", "starting_structure": "a calculated one from the Materials Project"}, "ground_state": {"method": "r²SCAN", "program": "our DFT code", "energy_above_hull_meV_per_atom": 0, "magnetic_order": "none"}, "notes_on_the_results": {"notes": ["As the Fermi level rises through the gap, the defect's charge goes from +1 to −1. (+1/−1) lies 3.52 eV above the valence-band top and 1.07 eV below the conduction-band bottom. It takes more than one electron at once, but there the charge 0 lies 0.10 eV higher, so near that a negative U isn't shown.", "Counting from the valence-band top, the study from r²SCAN's energies, in the same gap, has (+1/−1) at 3.61 eV.", "At a charge of +1, it has 1 Mg at 2.08 Å, 1 Te at 2.12 Å and 4 Sr at 2.72 to 3.03 Å, where O had 1 Te at 1.92 Å, 1 Mg at 2.07 Å and 4 Sr at 2.66 to 2.95 Å. At a charge of −1, it has 1 Mg at 1.87 Å and 2 Sr at 2.46 Å, where O had 1 Te at 1.92 Å, 1 Mg at 2.07 Å and 2 Sr at 2.67 Å (of which 1 Te is now 2.53 Å away), and lies 0.7 Å off the site.", "HSE06 often makes so wide a gap too narrow, by a few tenths of an eV or, in the widest, by over 2 eV, so levels may lie further from one edge or both than is given, and one just inside the true gap may be missed."]}, "run_times": {"this_property": ["Our DFT code, r²SCAN single point (10 atoms, 4×4×4 k-mesh): 4 s on 4 vCPUs (Intel Xeon 6975P-C).", "Our DFT code, HSE06 single point with band energies (10 atoms, 48 k-points, bands at 2 k-points): 35 s on 16 vCPUs (AMD EPYC).", "Our DFT code, r²SCAN single point with band energies (10 atoms, 162 k-points, bands at 4 k-points): 7 s on 4 vCPUs (AMD EPYC).", "Our DFT code, r²SCAN DFPT Γ-point phonons, permittivity and Born charges with their ground state (10 atoms, 4×4×4 k-mesh, further k-points of its own for the field's response): 88 s on 4 vCPUs (Intel Xeon Platinum 8488C).", "pydefect, finite-size charge corrections, 13 runs: 2 to 4 s each on 4 vCPUs, summing to 38 s.", "Its runs, timed or not, include those on the perfect crystal, and the semilocal search for the defect's structures."]}}